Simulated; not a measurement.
{"formula": "Au", "space_group": "P6_3/mmc", "property": "electron–phonon coupling and superconductivity", "method": {"name": "Harmonic phonons and their coupling to the electrons by linear response in r²SCAN, without spin–orbit coupling, and then the isotropic Eliashberg equations, with an assumed μ* of 0.13, the conventional value (arXiv:cond-mat/9604124), which we take at the phonons' root mean square energy", "program": "dft", "known_error": "In our tests on 39 superconductors it gave 0.3 to 5.5 times the measured transition temperature, and typically 1.3 times, on 20 its λ was typically 1.5 times the value inferred from experiment, and a few metals that hardly superconduct, or don't, got transitions of up to 12 K."}, "notes": ["The mesh of phonons stands for a supercell 12 Å wide. The electrons' smearing of 0.4 eV, with which the phonons were calculated, can hide a weak charge-density wave. For the sums over the Fermi surface, the phonons and their coupling were interpolated onto a much denser mesh.", "Spin–orbit coupling is left out, which may matter with Au.", "A transition temperature of zero means that none was found down to 0.1 K."], "values": {"electron_phonon_coupling_lambda": 0.23, "three_lowest_branches_share_of_lambda_percent": 28, "most_strongly_coupled_share_of_the_zone_that_gives_half_of_lambda_percent": 43, "superconducting_temperature_K": 0.0, "superconducting_temperature_at_other_mu_star_K": {"0.10": 0, "0.16": 0}, "superconducting_temperature_anisotropic_K": 0.0, "sommerfeld_coefficient_with_phonon_enhancement_mJ_per_K2_per_mol_of_formula_units": 0.79, "states_of_both_spins_at_fermi_level_per_eV_per_atom": 0.27, "plasma_energy_eV": 9.0, "root_mean_square_fermi_speed_1e6_m_per_s": 1.41, "coupling_weighted_logarithmic_mean_phonon_energy_meV": 8.4, "coupling_weighted_root_mean_square_phonon_energy_meV": 9.8, "lambda_times_mean_square_phonon_energy_meV2": 22, "phonon_energy_below_which_half_of_lambda_lies_meV": 8.6, "highest_phonon_energy_meV": 18}, "measured": ["Measured on Au (Fm-3m): Sommerfeld coefficient 0.74 mJ/(K²·mol of atoms) (low-temperature calorimetry).", "Measured on Au (Fm-3m): Sommerfeld coefficient 0.729 mJ/(K²·mol of atoms) (critically evaluated literature value).", "Measured on Au (Fm-3m): Sommerfeld coefficient 0.73 mJ/(K²·mol of atoms) (ac calorimetry).", "Measured on Au (Fm-3m): electron–phonon coupling constant 0.13 (femtosecond pump-probe reflectivity).", "Measured on Au (Fm-3m): plasma energy 8.45 eV (Drude fit to optical data).", "Measured on Au (Fm-3m): plasma energy 8.6 eV (Drude model).", "Measured on Au (Fm-3m): plasma energy 9.06 eV (Drude fit to measured dielectric function)."], "structure": {"cell": {"a": 2.894, "c": 9.681}, "sites": [["Au", "2a", 0, 0, 0], ["Au", "2c", "1/3", "2/3", 0.25]], "relaxed_in": "r²SCAN", "starting_structure": "a calculated one from the Open Quantum Materials Database"}, "ground_state": {"method": "r²SCAN", "program": "dft", "energy_above_hull_meV_per_atom": 0, "magnetic_order": "none"}, "notes_on_the_results": {"notes": ["With an eighth of the points on the mesh for the Fermi surface, λ comes out within 1%. The full mesh's density of states is within 3% of the converged one. The phonons' own mesh wasn't refined."]}, "run_times": {"this_property": ["r²SCAN single point (4 atoms, 192 k-points): 4 s on 4 vCPUs (Intel Xeon).", "r²SCAN relaxation (4 atoms, 676 k-points, 4 steps): 11 s on 4 vCPUs (Intel Xeon).", "r²SCAN relaxation (4 atoms, 3,703 k-points, 4 steps): 11 s on 16 vCPUs (Intel Xeon).", "r²SCAN DFPT electron–phonon coupling with its ground state, Boltzmann resistivity and Eliashberg equations (4 atoms, 864 k-points, 32-point q-mesh, 10,976-point fine k- and q-mesh): 6.8 min on 60 vCPUs (Intel Xeon).", "Together these used 6.8 vCPU-hours."]}}